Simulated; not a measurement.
{"formula": "Li2TlBr3", "space_group": "P-4m2", "property": "relaxed structure and formation energy", "method": {"name": "r²SCAN+rVV10", "program": "our DFT code"}, "notes": ["A learned potential took the relaxation's first steps, and DFT finished it. No distortion of lower symmetry was looked for, except any that an order of spins or orbitals brings, so the crystal may be unstable against one.", "The values with spin–orbit coupling rest on a further run, with no atom moved. All the others leave it out. In our tests on six compounds, our DFT code and VASP differed by 0.01 eV per atom on average in the coupling's effect on the formation energy.", "The hull is built from a list of measured and predicted phases of these elements, in the same method. Most of those were relaxed by a learned potential and then loosely by DFT, which in a few left the potential's cell as it was.", "Without spin–orbit coupling, which lowers free atoms of Tl, Pb, Bi and Po, the cohesive energy is too high.", "A label such as Br1 counts that element's sites, in the structure's order.", "The formation energy is relative to bcc Li, hcp Tl and solid Br₂.", "Without spin–orbit coupling, the gap in r²SCAN+rVV10 of a halide of Tl or Pb is typically about 10% too narrow.", "With spin–orbit coupling a gap in r²SCAN+rVV10 is usually too narrow, so it needn't be nearer the real one than the gap without."], "structure": {"cell": {"a": 4.006, "c": 9.94}, "sites": [["Li", "2g", 0, 0.5, 0.3503], ["Tl", "1a", 0, 0, 0], ["Br", "1d", 0, 0, 0.5], ["Br", "2f", 0.5, 0.5, 0.1949]], "relaxed_in": "r²SCAN+rVV10", "before_relaxation": {"source": "a calculated one, made by putting other elements into a structure from the Materials Project or the Crystallography Open Database and relaxing it with the learned potential PET-OMat", "space_group": "P-4m2", "cell": {"a": 4.133, "c": 9.89}, "sites": [["Li", "2g", 0, 0.5, 0.3525], ["Tl", "1a", 0, 0, 0], ["Br", "1d", 0, 0, 0.5], ["Br", "2f", 0.5, 0.5, 0.198]]}}, "values": {"formation_energy_eV_per_atom": -1.451, "energy_above_hull_meV_per_atom": 24, "cohesive_energy_eV_per_atom": 3.12, "band_gap_eV": 3.74, "gap_is_direct": false, "least_direct_gap_eV": 4.01, "density_g_per_cm3": 4.77, "volume_Å3_per_atom": 26.59, "magnetic_order": "none", "formation_energy_with_spin_orbit_eV_per_atom": -1.419, "band_gap_with_spin_orbit_eV": 3.27, "least_direct_gap_with_spin_orbit_eV": 3.74, "dimensions_of_bonding": 3, "is_polar": false, "nearest_neighbours_Å": {"Li–Br": 2.5, "Tl–Br": 3.43}, "neighbours": {"Li": "4 Br (2 at 2.50 and 2 at 2.53 Å) [LiBr₄ tetrahedron, angles 105 to 111°]", "Tl": "8 Br at 3.43 Å [TlBr₈ cube]", "Br1": "4 Li at 2.50 Å", "Br2": "2 Li at 2.53 Å (105° apart) and 4 Tl at 3.43 Å"}, "lowest_mixture_of_other_formulas": [{"formula": "LiBr", "space_group": "Fm-3m", "share_of_atoms": 0.667, "formation_energy_eV_per_atom": -1.736, "structure_is_from": "the Materials Project"}, {"formula": "TlBr", "space_group": "Pm-3m", "share_of_atoms": 0.333, "formation_energy_eV_per_atom": -0.954, "structure_is_from": "the Materials Project"}], "energy_above_that_mixture_meV_per_atom": 24}, "notes_on_the_results": {"notes": ["Through its 4 Br, Li shares edges with 2 Tl, and corners with 8 Li (Li–Br–Li 105 to 111°) and 4 Tl. Through its 8 Br, Tl shares faces with 4 Tl, edges with 4 Li and 4 Tl, and corners with 8 Li.", "Another structure of this formula, one from Alexandria in space group C2/m, lies 30 meV per atom above the crystal.", "No moments survive from a start with parallel spins.", "The band gap is indirect, from a point near k = (0.16, 0.14, 0.04) to Z. The least direct gap lies at Z. Here k is in the reciprocal axes of the conventional cell."], "on_the_method": {"known_error": "On compounds with a large volume per atom in our tests, it missed measured formation enthalpies by 0.06 eV per atom and volumes by 1.7% on average. Its competing phases and elements may have used any of our builds. Put on one zero, their energies agreed within 0.13 meV per atom in nine of ten, but about one magnetic run in fifty ended in another state."}}, "run_times": {"relaxation_and_ground_state": ["The learned potential PET-MAD, first guess at the structure, which DFT may not use (6 atoms): 10 s on 4 vCPUs (AMD EPYC).", "Our DFT code, r²SCAN+rVV10 single point, 2 runs (6 atoms): 7 s (64 k-points, spin-polarised) and 8 s (36 k-points) on 4 vCPUs (Intel Xeon).", "Our DFT code, r²SCAN+rVV10 relaxation, 2 runs (6 atoms): 9 s (256 k-points, 2 steps) and 11 s (64 k-points, 6 steps) on 4 vCPUs (Intel Xeon).", "Our DFT code, r²SCAN+rVV10 single point with band energies, 3 runs (6 atoms, 64 k-points): from 7 s (bands at 29 k-points) to 16 s (bands at 56 k-points) on 4 vCPUs (Intel Xeon), summing to 34 s.", "Our DFT code, r²SCAN+rVV10+SOC single point with band energies (6 atoms, 36 k-points, bands at 11 k-points): 10 s on 4 vCPUs (Intel Xeon).", "Our DFT code, r²SCAN+rVV10+SOC single point with band energies (6 atoms, 36 k-points, with a search for the band edges over many further k-points): 7 s on 16 vCPUs (Intel Xeon).", "Together these used 7.8 vCPU-minutes."]}}